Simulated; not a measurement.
{"formula": "Ag3ZnAl2", "space_group": "Imma", "property": "relaxed structure and formation energy", "method": {"name": "r²SCAN", "program": "dft", "known_error": "On alloys and other crystals with few anions or none in our tests, it missed measured formation enthalpies by 0.05 eV per atom and volumes by 1.5% on average. Its competing phases and elements may have used any of our builds. Put on one zero, their energies agreed within 0.13 meV per atom in nine of ten, but about one magnetic run in fifty ended in another state."}, "notes": ["A learned potential took the relaxation's first steps, and DFT finished it. No distortion of lower symmetry was looked for, except any that an order of spins or orbitals brings, so the crystal may be unstable against one.", "The hull is built from a list of measured and predicted phases of these elements, in the same method. Most of those were relaxed by a learned potential and then loosely by DFT, which in a few left the potential's cell as it was.", "In our tests the cohesive energies of 22 transition metals missed by 0.4 eV per atom on average, and a compound carries its elements' errors in proportion.", "The states at the Fermi level are averaged over about 0.1 eV.", "A label such as Ag1 counts that element's sites, in the structure's order.", "The formation energy is relative to fcc Ag, hcp Zn and fcc Al."], "values": {"formation_energy_eV_per_atom": 0.004, "energy_above_hull_meV_per_atom": 51, "cohesive_energy_eV_per_atom": 2.87, "band_gap_eV": 0.0, "states_at_fermi_level_per_eV_per_atom": 0.28, "unenhanced_sommerfeld_coefficient_mJ_per_K2_per_mol_of_atoms": 0.65, "density_g_per_cm3": 7.65, "volume_Å3_per_atom": 16.02, "magnetic_order": "none", "dimensions_of_bonding": 3, "is_polar": false, "nearest_neighbours_Å": {"Ag–Al": 2.78, "Ag–Zn": 2.8}, "neighbours": {"Ag1": "6 Al (2 at 2.79 and 4 at 2.80 Å), 2 Zn at 2.83 Å and 4 Ag at 2.88 Å [cuboctahedron]", "Ag2": "5 Al at 2.78 to 2.84 Å, 3 Zn (1 at 2.80 and 2 at 2.81 Å) and 4 Ag (2 at 2.88 and 2 at 2.89 Å) [cuboctahedron]", "Zn": "8 Ag (2 at 2.80, 4 at 2.81 and 2 at 2.83 Å), 2 Zn at 2.84 Å and 2 Al at 2.87 Å [cuboctahedron]", "Al1": "8 Ag (6 at 2.79 and 2 at 2.82 Å) and 4 Al (2 at 2.91 and 2 at 2.92 Å) [cuboctahedron]", "Al2": "8 Ag (2 at 2.78, 4 at 2.80 and 2 at 2.84 Å), 2 Zn at 2.87 Å and 2 Al at 2.91 Å [cuboctahedron]"}, "lowest_mixture_of_other_formulas": [{"formula": "AgAl", "space_group": "Pmmn", "share_of_atoms": 0.583, "formation_energy_eV_per_atom": -0.043, "structure_is_from": "Alexandria"}, {"formula": "AgZn2", "space_group": "Fd-3m", "share_of_atoms": 0.25, "formation_energy_eV_per_atom": -0.048, "structure_is_by_analogy": true}, {"formula": "Ag3Al", "space_group": "R3", "share_of_atoms": 0.167, "formation_energy_eV_per_atom": -0.064, "structure_is_from": "the Materials Project"}], "energy_above_that_mixture_meV_per_atom": 51}, "structure": {"cell": {"a": 4.069, "b": 7.694, "c": 12.278}, "sites": [["Ag", "4a", 0, 0, 0], ["Ag", "8h", 0, 0.0022, 0.3335], ["Zn", "4e", 0, 0.25, 0.8309], ["Al", "4e", 0, 0.25, 0.1647], ["Al", "4e", 0, 0.25, 0.5045]], "relaxed_in": "r²SCAN", "before_relaxation": {"source": "a calculated one from the Alexandria database", "space_group": "Imma", "cell": {"a": 4.03, "b": 7.927, "c": 12.498}, "sites": [["Ag", "4a", 0, 0, 0], ["Ag", "8h", 0, 0.004, 0.3336], ["Zn", "4e", 0, 0.25, 0.8301], ["Al", "4e", 0, 0.25, 0.1644], ["Al", "4e", 0, 0.25, 0.5052]]}}, "notes_on_the_results": {"notes": ["Another structure of this formula, one from Alexandria in space group Pmmn, lies 41 meV per atom below the crystal. That structure has a formation energy of −0.037 eV per atom and 16.1 Å³ per atom, and is listed with 12 atoms in its primitive cell. On its own mesh of k-points, that structure's gap is zero in r²SCAN.", "No lower state came from starting with parallel spins."]}, "run_times": {"relaxation_and_ground_state": ["The learned potential PET-MAD, first guess at the structure, which DFT may not use (12 atoms): 11 s on 4 vCPUs (Intel Xeon).", "r²SCAN single point, 5 runs (12 atoms): from 8 s (48 k-points, spin-polarised) to 29 s (189 k-points, spin-polarised, light settings) on 4 vCPUs (Intel Xeon), summing to 94 s.", "r²SCAN relaxation, 2 runs (12 atoms): 17 s (189 k-points, 9 steps) and 37 s (432 k-points, 8 steps) on 16 vCPUs (Intel Xeon).", "r²SCAN single point with band energies (12 atoms, 288 k-points, bands at 193 k-points): 13 s on 16 vCPUs (Intel Xeon).", "Together these used 25 vCPU-minutes."]}}